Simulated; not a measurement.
{"formula": "Ba3Hf2O5S2", "space_group": "I4/mmm", "property": "Seebeck coefficient against doping and temperature", "of": {"carriers": "electrons"}, "method": {"name": "Boltzmann equation at a constant relaxation time, on r²SCAN's bands with spin–orbit coupling", "program": "The DFT code and BoltzTraP2 26.3.1", "known_error": "In our only tests with gaps over 1 eV in r²SCAN, on three oxides and TiCoSb, whose gaps reach 2.2 eV, it fell short of all 14 measured coefficients, typically by a third. Our checks add no k-points between the lines that a note describes, so a value can occasionally be off by several times what they show, above all where many bands cross near an edge, as in a supercell."}, "notes": ["Each mass is that of one parabolic band with as many electrons and the same conductivity or Seebeck coefficient.", "The values without an axis are for grains of all orientations side by side.", "While one sign of carrier conducts, the coefficient depends on how the relaxation time changes with energy, and not on its length. The second set of values has scattering in proportion to the density of states, which in doped crystals missed measurements by more, nearly always falling short, and sometimes had the wrong sign.", "Doping only moves the Fermi level in the static crystal's bands, which is crude at 10²¹ per cm³. Phonon drag and polarons are left out, and whether the crystal can be so doped or so heated isn't calculated.", "The remaining notes are on the crystal's structure and ground state.", "The gap in r²SCAN is typically 20 to 30% too narrow, by our tests.", "With spin–orbit coupling a gap in r²SCAN is usually too narrow, so it needn't be nearer the real one than the gap without."], "caution": "Some of these results are doubtful; see the notes after them.", "structure": {"cell": {"a": 4.26, "c": 24.191}, "sites": [["Ba", "2a", 0, 0, 0], ["Ba", "4e", 0, 0, 0.1731], ["Hf", "4e", 0, 0, 0.4154], ["O", "2b", 0, 0, 0.5], ["O", "8g", 0, 0.5, 0.084], ["S", "4e", 0, 0, 0.3073]], "relaxed_in": "r²SCAN", "starting_structure": "a calculated one from the Alexandria database"}, "values": {"net_doping_per_cm3": [1e+18, 1e+19, 1e+20, 1e+21], "seebeck_coefficient_microvolt_per_K": {"300 K": [-543, -346, -160, -38], "600 K": [-626, -428, -233, -82], "900 K": [-679, -481, -286, -122]}, "seebeck_coefficient_with_scattering_by_density_of_states_microvolt_per_K": {"300 K": [-495, -301, -129, -9], "600 K": [-583, -385, -194, -35], "900 K": [-628, -430, -235, -65]}, "seebeck_coefficient_by_axis_microvolt_per_K": {"a": {"300 K": [-545, -348, -161, -42], "600 K": [-628, -430, -236, -90], "900 K": [-686, -488, -293, -134]}, "c": {"300 K": [-538, -341, -156, -28], "600 K": [-619, -421, -227, -57], "900 K": [-661, -462, -266, -82]}}, "conductivity_over_relaxation_time_1e18_per_ohm_m_s": {"300 K": [0.034, 0.34, 3.3, 28], "600 K": [0.032, 0.32, 3.2, 27], "900 K": [0.03, 0.3, 3.0, 27]}, "conductivity_over_relaxation_time_by_axis_1e18_per_ohm_m_s": {"a": {"300 K": [0.036, 0.36, 3.6, 31], "600 K": [0.035, 0.35, 3.5, 31], "900 K": [0.034, 0.34, 3.3, 31]}, "c": {"300 K": [0.029, 0.29, 2.8, 22], "600 K": [0.026, 0.26, 2.6, 20], "900 K": [0.023, 0.23, 2.3, 18]}}, "fermi_level_above_the_conduction_band_bottom_eV": {"300 K": [-0.09, -0.03, 0.04, 0.25], "600 K": [-0.25, -0.13, 0.0, 0.23], "900 K": [-0.42, -0.24, -0.05, 0.21]}, "conductivity_mass_in_electron_masses": {"300 K": [0.83, 0.84, 0.84, 1.0], "600 K": [0.88, 0.88, 0.89, 1.0], "900 K": [0.93, 0.93, 0.95, 1.1]}, "seebeck_mass_in_electron_masses": {"300 K": [1.5, 1.5, 1.4, 1.3], "600 K": [1.4, 1.4, 1.4, 1.4], "900 K": [1.4, 1.4, 1.4, 1.5]}, "highest_power_factor_over_relaxation_time_1e10_W_per_m_K2_s": {"300 K": 8.5, "600 K": 20, "900 K": 40}, "doping_at_that_power_factor_per_cm3": {"300 K": 1e+20, "600 K": 3e+20, "900 K": 1e+21}, "seebeck_coefficient_at_that_power_factor_microvolt_per_K": {"300 K": -151, "600 K": -150, "900 K": -122}, "gap_of_these_bands_eV": 2.9}, "ground_state": {"method": "r²SCAN", "program": "dft", "energy_above_hull_meV_per_atom": 57, "magnetic_order": "none"}, "notes_on_the_results": {"notes": ["The bands have a gap of 2.90 eV, against a gap of 3.01 eV without spin–orbit coupling.", "The sums count the calculated bands' states within 1.2 eV of the band edges, with BoltzTraP2's limit on the Fermi function's argument (fd._FD_XMAX) set to 60. For the second set, our script finds the mean squared velocity at each energy in bins of 0.005 meV, on up to eight randomly shifted k-meshes.", "BoltzTraP2 interpolated the bands from 548 k-points that symmetry leaves distinct, and misses further points near the edges by about 1 meV. The crystal's lattice planes lie up to 12.1 Å apart, so each k-point near a band edge was put on a line of 12 across the zone, at right angles to those planes. As a check, the sums were repeated with lines of half as many, and with a Fourier series that is smoother from one line to the next, each time with other random shifts. That changes the given tables of Seebeck coefficients and conductivities by 1% or less, with a coefficient's size taken as at least 86 μV/K and at most 500.", "The highest power factor is sought among the dopings of 10¹⁷ to 10²¹ per cm³ that give the coefficient the carriers' own sign, and leave the Fermi level within 0.5 eV of the gap. At 900 K it is still rising at one of those limits."]}, "run_times": {"this_property": ["r²SCAN+SOC single point with band energies, 3 runs (12 atoms, 49 k-points): from 21 s (bands at 30 k-points) to 98 s (bands at 219 k-points) on 16 vCPUs (Intel Xeon), summing to 2.8 min.", "r²SCAN+SOC single point with band energies (12 atoms, 49 k-points, bands at 209 k-points): 94 s on 16 vCPUs (Intel Xeon).", "BoltzTraP2, band interpolation and Boltzmann transport, 3 runs (12 atoms, 12 bands): from 18 s (414 irreducible k-points) to 20 s (548 irreducible k-points) on 4 vCPUs (AMD EPYC), summing to 56 s.", "Together these used 73 vCPU-minutes."]}}